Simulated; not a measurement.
{"material": "amorphous Co₇₀B₃₀", "nominal_atomic_percent": {"B": 30.0, "Co": 70.0}, "how_its_cells_were_made": "The learned potential PET-OMat-S 1.0 cooled 4 melts of about 100 atoms (starting temperature 2300 to 2600 K) at 62 to 72 K/ps, with its pressure corrected to DFT's, to 45% of their starting temperature, and then to 300 K in a few ps. VASP, in r²SCAN at one k-point, with collinear spin from a ferromagnetic start, then relaxed each glass's atoms and volume at 0 K. So fast a quench leaves more disorder than a real glass has, and the composition may really crystallise or unmix.", "cell": "Number 1 of 4. One cell's values scatter about the glass's.", "atoms_in_the_cell": {"B": 30, "Co": 70}, "structure": {"method": "A learned potential's quench, relaxed in r²SCAN by VASP.", "cubic_cell_side_angstrom": 9.695, "positions_angstrom": {"B": [[1.55, 6.18, 4.12], [4.69, 4.2, 6.17], [3.84, 9.64, 3.46], [3.34, 3.68, 4.97], [7.82, 1.71, 7.83], [7.46, 2.87, 4.76], [4.28, 0.52, 8.53], [1.43, 9.19, 7.26], [7.01, 8.86, 0.1], [0.42, 6.21, 0.39], [1.27, 1.17, 0.68], [5.9, 7.75, 5.03], [1.87, 5.79, 7.36], [6.69, 9.25, 5.93], [6.33, 5.18, 0.07], [8.9, 6.52, 8.75], [3.8, 1.78, 0.06], [2.93, 4.39, 1.28], [0.05, 5.02, 4.01], [3.87, 0.88, 6.83], [1.18, 8.41, 4.27], [5.76, 9.11, 1.3], [1.44, 1.94, 3.55], [0.13, 9.62, 1.29], [8.1, 1.5, 3.64], [1.23, 3.05, 7.48], [8.62, 3.24, 0.91], [4.05, 7.49, 5.85], [5.22, 2.74, 2.74], [3.16, 7.59, 9.49]], "Co": [[3.11, 7.9, 4.05], [7.88, 1.2, 5.81], [5.65, 8.69, 3.26], [5.74, 5.87, 5.95], [2.26, 0.11, 5.45], [3.29, 8.78, 7.53], [2.53, 2.36, 1.65], [5.91, 0.9, 7.19], [8.4, 4.15, 2.79], [4.56, 5.96, 0.74], [5.21, 4.81, 8.19], [1.93, 0.1, 2.69], [8.27, 0.99, 0.09], [9.45, 2.92, 4.51], [2.35, 5.76, 9.61], [9.64, 6.21, 2.36], [3.34, 5.64, 5.06], [9.47, 6.36, 6.88], [2.58, 6.13, 2.4], [8.91, 3.28, 6.92], [4.64, 9.45, 5.33], [7.78, 9.26, 7.87], [5.0, 8.37, 9.3], [7.79, 8.92, 4.33], [5.95, 1.03, 9.6], [4.54, 2.28, 5.71], [6.59, 7.16, 1.47], [6.56, 3.24, 6.62], [4.88, 3.37, 0.74], [8.82, 8.0, 0.43], [0.19, 2.48, 9.17], [7.56, 0.01, 2.09], [0.25, 1.21, 6.94], [4.63, 0.97, 1.88], [2.93, 4.11, 7.05], [7.28, 6.57, 3.7], [1.77, 3.99, 3.53], [6.92, 7.01, 8.78], [0.99, 4.76, 5.78], [0.48, 4.79, 8.44], [4.0, 4.25, 2.92], [7.02, 2.33, 1.89], [1.84, 2.43, 5.59], [7.58, 7.26, 6.17], [3.72, 6.47, 7.68], [1.15, 7.45, 8.42], [8.07, 4.9, 5.28], [5.89, 4.0, 4.35], [5.58, 8.03, 7.11], [9.48, 8.73, 6.25], [1.5, 7.84, 1.12], [2.57, 3.44, 9.22], [9.46, 6.95, 4.65], [9.63, 1.86, 2.11], [9.48, 8.43, 2.8], [4.94, 6.36, 3.35], [0.14, 0.57, 4.38], [2.34, 1.36, 8.0], [6.08, 1.37, 4.02], [0.56, 9.66, 8.97], [8.26, 5.24, 0.52], [7.62, 5.11, 7.71], [7.15, 3.2, 9.15], [6.29, 4.77, 2.09], [1.85, 7.34, 6.02], [3.49, 1.91, 3.79], [2.9, 0.0, 0.28], [3.89, 8.14, 1.79], [4.62, 2.6, 8.11], [0.79, 4.21, 1.17]]}}, "density": {"method": "The volume that VASP's r²SCAN gave after the learned potential's quench.", "known_error": "Against 31 measured amorphous metals it was 3% high on average, and its root-mean-square error in a change was 9%.", "g_per_cm3": 8.11}}